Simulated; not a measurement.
{"formula": "ThPu2O6", "space_group": "P-3m1", "property": "relaxed structure and formation energy", "method": {"name": "r²SCAN+U (U = 1 eV on Pu)", "program": "dft", "known_error": "On 18 oxides and halides of Np and Pu in our tests, each left out of the fit of its elements' energies, it missed measured formation enthalpies by 0.04 eV per atom on average, but, partly against estimated enthalpies, it put some halides 0.05 to 0.27 too low."}, "notes": ["A learned potential took the relaxation's first steps, and DFT finished it. No distortion of lower symmetry was looked for, except any that an order of spins or orbitals brings, so the crystal may be unstable against one.", "The values with spin–orbit coupling rest on a further run, with no atom moved and the spins started along c. All the others leave it out.", "The hull is built from a list of measured and predicted phases of these elements, in the same method. Most of those were relaxed by a learned potential and then loosely by DFT, which in a few left the potential's cell as it was.", "The energies of the metals with a U, and of O₂, F₂ and Cl₂, each have a shift that is fitted to measured formation enthalpies.", "The density takes Pu's mass number as 244.", "A label such as O1 counts that element's sites, in the structure's order.", "The formation energy is relative to fcc Th, Pu's fitted energy and O₂'s fitted energy.", "The moments on plutonium are the spins alone, without the orbital moment, which opposes the spin and is usually as large or larger. The real moments on plutonium, and their order, may be quite different, or they may vanish.", "Thorium and plutonium have no stable isotopes, so this crystal is radioactive.", "The formation energy isn't corrected for spin–orbit coupling.", "In our tests on NpO₂ and PuO₂, the gap in r²SCAN+U was 0.9 to 1.4 eV too narrow (against the measured gaps in McCleskey et al., J. Appl. Phys. 113, 013515, 2013).", "r²SCAN+U can choose the wrong magnetic order, or give one to a crystal that really has none."], "caution": "Some of these results are doubtful; see the notes after them.", "structure": {"cell": {"a": 3.865, "c": 9.524}, "sites": [["Th", "1a", 0, 0, 0], ["Pu", "2d", "1/3", "2/3", 0.3372], ["O", "2c", 0, 0, 0.2585], ["O", "2d", "1/3", "2/3", 0.0876], ["O", "2d", "1/3", "2/3", 0.5849]], "relaxed_in": "r²SCAN+U (U = 1 eV on Pu)", "before_relaxation": {"source": "a guess, made by putting other elements into another crystal's structure, and relaxing or resizing it with learned potentials", "space_group": "P-3m1", "cell": {"a": 3.871, "c": 9.455}, "sites": [["Th", "1a", 0, 0, 0], ["Pu", "2d", "1/3", "2/3", 0.3387], ["O", "2c", 0, 0, 0.2597], ["O", "2d", "1/3", "2/3", 0.0887], ["O", "2d", "1/3", "2/3", 0.5806]]}}, "values": {"formation_energy_eV_per_atom": -3.829, "energy_above_hull_meV_per_atom": 10, "band_gap_eV": 1.89, "gap_is_direct": false, "least_direct_gap_eV": 2.11, "density_g_per_cm3": 11.0, "volume_Å3_per_atom": 13.69, "magnetic_order": "antiferromagnetic", "kind_of_order_is_decided_in_this_method": true, "net_moment_μB_per_formula_unit": 0.0, "band_gap_with_spin_orbit_eV": 1.83, "dimensions_of_bonding": 3, "is_polar": false, "nearest_neighbours_Å": {"Pu–O": 2.35, "Th–O": 2.38}, "neighbours": {"Th": "8 O (6 at 2.38 and 2 at 2.46 Å) [ThO₈ cube]", "Pu": "8 O (6 at 2.35, 1 at 2.36 and 1 at 2.38 Å) [PuO₈ cube]", "O1": "3 Pu at 2.35 Å and 1 Th at 2.46 Å", "O2": "1 Pu at 2.38 Å and 3 Th at 2.38 Å", "O3": "4 Pu (3 at 2.35 and 1 at 2.36 Å)"}, "shortest_distances_of_other_pairs_Å": {"Pu–Pu": 3.82, "Th–Th": 3.86, "Th–Pu": 3.91}, "lowest_mixture_of_other_formulas": [{"formula": "PuO2", "space_group": "Fm-3m", "share_of_atoms": 0.667, "formation_energy_eV_per_atom": -3.613, "structure_is_from": "the Materials Project"}, {"formula": "ThO2", "space_group": "Fm-3m", "share_of_atoms": 0.333, "formation_energy_eV_per_atom": -4.293, "structure_is_from": "the Materials Project"}], "energy_above_that_mixture_meV_per_atom": 10}, "notes_on_the_results": {"notes": ["Through its 8 O, Th shares edges with 6 Th and 6 Pu. Through its 8 O, Pu shares edges with 3 Th and 9 Pu.", "Another structure of this formula, one built by analogy with a form of Ce₂ThO₆, in space group Immm, lies 3 meV per atom above the crystal, which counts as a tie, and has nearly the same volume.", "The relaxed crystal is itself among the listed phases, one built by analogy with a form of Ce₂ThO₆.", "Occupations of the f shells' natural orbitals, out of 1 for each spin, with U = 1 eV on Pu: Pu, majority 0.99 × 4, 0.20, 0.10 × 2 and minority 0.15, 0.06 × 2, 0.05, 0.04 × 3. These 5f orbitals are found without spin–orbit coupling, which would mix them, so the real states are combinations of them.", "The electrons with a U may settle in several states, and this is the lowest that a search found in this cell.", "The band gap is indirect, from Γ to K. The least direct gap lies at L."]}, "run_times": {"relaxation_and_ground_state": ["The learned potential PET-OMat, first guess at the structure, which DFT may not use (9 atoms): 9 s on 4 vCPUs (Intel Xeon).", "r²SCAN+U single point, 14 runs (spin-polarised): from 21 s (9 atoms, 72 k-points) to 2.5 min (9 atoms, 400 k-points) on 4 vCPUs (Intel Xeon), summing to 13 min.", "r²SCAN+U search for the lowest filling of the orbitals, 2 runs (9 atoms, 36 k-points, spin-polarised, light settings): 16 to 57 s each on 4 vCPUs (Intel Xeon).", "r²SCAN+U relaxation (9 atoms, 72 k-points, spin-polarised, 7 steps): 1.8 min on 4 vCPUs (Intel Xeon).", "r²SCAN+U relaxation (9 atoms, 400 k-points, spin-polarised, 5 steps): 1.8 min on 16 vCPUs (Intel Xeon).", "r²SCAN+U single point with band energies (9 atoms, 400 k-points, bands at 78 k-points, spin-polarised): 62 s on 16 vCPUs (Intel Xeon).", "r²SCAN+U single point with band energies, 2 runs (9 atoms, spin-polarised): 26 s (50 k-points, bands at 11 k-points) and 1.8 min (400 k-points, bands at 27 k-points) on 4 vCPUs (Intel Xeon).", "r²SCAN+U+SOC single point with band energies (9 atoms, 50 k-points, bands at 11 k-points): 66 s on 4 vCPUs (Intel Xeon).", "Together these used 2.0 vCPU-hours."]}}